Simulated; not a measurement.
{"property": "how strain changes a hop's barrier", "host": "monoclinic ZrO2", "formula": "ZrO2", "defect": "an interstitial Ni", "symbol": "Ni_i", "method": "Plane-wave PAW DFT, in a supercell of 144 sites with one k-point away from Γ, Gaussian smearing of 0.01 eV and no symmetry, at 0 K and without vibrations, dispersion or spin–orbit coupling. The starts are the lowest form and the highest saddle of the lowest path for long-range travel that a search with elastic bands had found in r²SCAN, without strain and with an older build. r²SCAN relaxed the atoms to 0.005 eV/Å without strain, and to 0.01 at each strain of the series. The saddle, to twice those forces, came from a minimum-mode search that tested its curvature and order once but not its ends, and was mostly followed by relaxations across that mode and our own Newton steps along it. HSE06 and PBEsol each moved the atoms again, without strain. Each method has its own lattice and elastic constants, and its cutoff's middle is 570 eV in r²SCAN, 510 eV in HSE06 and 510 eV in PBEsol. Each relaxed cell was searched for lower electronic states. A strained one starts from the unstrained structure and magnetic order, so another form may come lower under strain. Dipoles come from the stress less the perfect supercell's, averaged over the defect's own symmetry.", "known_error": "This kind missed its check against measurements. The main methods missed five measured migration volumes, all small, by 93% of their mean size on average. Only one was in a host with a gap, germanium, where r²SCAN has the right sign but over twice the size. No saddle's anisotropy was checked. A migration volume can depend on the supercell's size, mostly in oxides and Ge. In r²SCAN a larger supercell changed 13 of 77 migration volumes by over 10% and 0.5 Å³, with a median of 19% among those. Ten of them were among the 32 in oxides, and two among the five in Ge.", "definitions": "Strain and stress are positive in tension. The conventional cell's a lies along x and its b in the plane of x and y, and tensors are listed as xx, yy, zz, yz, xz and xy. The elastic dipole is minus the formation energy's slope in the strain, with the atoms' chemical potentials fixed. The relaxation volume is that energy's slope in the pressure, where 1 Å³ is 6.24 meV/GPa. It's the crystal's change of volume at a fixed number of sites. An atom's listed neighbours are only its nearest, and may leave out bonds that are over about a tenth longer. The barrier is the saddle's energy over the lowest form's, which needn't lie beside it, and leaves out the defect's formation. The migration dipole is the saddle's less the mean over the lowest form's orientations, and a positive migration volume means that pressure raises the barrier. Under biaxial strain the crystal is a film on the named plane with a free face, and under uniaxial stress a bar along the named direction with free sides, both by linear elasticity.", "notes": ["This charge needn't be the stable one at a given Fermi level.", "Without strain, one such path runs only within one plane, or any equivalent one, and the search found none as low that spreads further."], "host_crystal": {"space_group": "P2_1/c", "a_b_c_Å": {"r²SCAN": [5.153, 5.225, 5.33], "HSE06": [5.15, 5.197, 5.323], "PBEsol": [5.128, 5.211, 5.296]}, "β_in_r²SCAN_degrees": 99.4, "volume_per_atom_Å3": {"r²SCAN": 11.8, "HSE06": 11.71, "PBEsol": 11.63}, "bulk_modulus_GPa": {"r²SCAN": 176, "HSE06": 203, "PBEsol": 170}, "elastic_constants_in_r²SCAN_GPa": {"C11": 320, "C12": 175, "C13": 88, "C15": 48, "C22": 399, "C23": 166, "C25": -6, "C33": 248, "C35": 9, "C44": 86, "C46": -10, "C55": 89, "C66": 130}, "band_gap_eV": {"r²SCAN": 4.15, "HSE06": 5.3, "PBEsol": 3.59}, "gap_under_pressure_meV_per_GPa": {"r²SCAN": 0.8, "HSE06": -3.6, "PBEsol": 6.0}}, "lowest_form": {"charge": 0, "net_spin_μB": 0, "structure_in_r²SCAN": {"point_group_within_0.1_Å": "1", "in_words": "One Ni lies between the sites, with 3 O at 1.86 to 2.02 Å and 2 Zr at 2.61 to 2.64 Å.", "nearest_atoms_Å": ["Ni 0.00 0.00 0.00", "O 0.87 1.31 -1.00", "O -1.44 -0.89 0.91", "O 1.38 -1.47 -0.06", "Zr -0.84 0.62 2.39", "Zr -0.41 -2.58 -0.31"]}, "Bader_charges_and_volumes_in_r²SCAN": "Ni +0.33 e and 10.8 Å³; the perfect host's O -1.34 e and 12.7 Å³; the perfect host's Zr +2.69 e and 10.0 Å³", "elastic_dipole_eV": {"r²SCAN": [5.8, 10.3, 5.4, 2.9, -0.6, -2.3], "HSE06": [5.5, 10.5, 4.7, 3.2, -0.7, -2.6], "PBEsol": [5.5, 9.3, 5.6, 2.8, -0.4, -2.0]}, "relaxation_volume_Å3": {"r²SCAN": 5.3, "HSE06": 4.6, "PBEsol": 5.5}}, "saddle": {"charge": 0, "net_spin_μB": 0, "structure_in_r²SCAN": {"point_group_within_0.1_Å": "1", "in_words": "One Ni lies between the sites, with 2 O at 1.83 to 1.85 Å, 2 O at 2.02 to 2.13 Å and 3 Zr at 2.31 to 2.50 Å.", "nearest_atoms_Å": ["Ni 0.00 0.00 0.00", "O 1.76 -0.31 0.38", "O -1.07 -0.70 -1.33", "O -1.40 0.38 1.40", "O -0.42 2.08 -0.24", "Zr 0.88 -1.82 -1.12", "Zr 0.39 1.52 1.78", "Zr -2.22 0.98 -0.60"]}, "Bader_charges_and_volumes_in_r²SCAN": "Ni +0.40 e and 10.9 Å³", "elastic_dipole_eV": {"r²SCAN": [17.3, 17.2, 13.1, 5.8, 2.3, -2.7], "HSE06": [17.4, 17.8, 13.9, 6.4, 1.9, -3.0], "PBEsol": [16.1, 16.7, 13.0, 5.8, 2.4, -2.7]}, "relaxation_volume_Å3": {"r²SCAN": 13.1, "HSE06": 12.2, "PBEsol": 12.9}}, "hop": {"largest_moves_between_its_ends": "Ni by (0.4, 1.9, -2.6) Å", "barrier_eV": {"r²SCAN": 1.7, "HSE06": 1.72, "PBEsol": 1.76}, "migration_dipole_eV": {"r²SCAN": [11.4, 6.9, 7.7, 5.8, 2.8, -2.7], "HSE06": [11.9, 7.3, 9.2, 6.4, 2.6, -3.0], "PBEsol": [10.6, 7.4, 7.4, 5.8, 2.8, -2.7]}, "migration_volume_Å3": {"r²SCAN": 7.7, "HSE06": 7.6, "PBEsol": 7.4}, "slopes_of_the_barrier": {"meV_per_%_of_biaxial_strain": {"(0 0 1)": {"r²SCAN": -95, "HSE06": -94, "PBEsol": -99}}, "meV_per_%_of_strain_under_uniaxial_stress": {"[1 0 0]": {"r²SCAN": -66, "HSE06": -65, "PBEsol": -54}}}, "classical_rates_with_an_assumed_prefactor_of_1e13_per_s": {"at_400_°C": {"log10_of_hops_per_s": {"r²SCAN": 0.3, "HSE06": 0.2, "PBEsol": -0.2}, "factor_at_1_GPa_of_pressure": {"r²SCAN": 0.43, "HSE06": 0.44, "PBEsol": 0.45}, "range_of_the_methods_in_decades": 0.5}}}, "agreement_of_the_methods": "Each of the defect's volumes and slopes has 3 methods. Of the 5 that aren't close to zero, they agree on every sign, and their range is a median 7% of the largest size.", "series_in_r²SCAN": {"hydrostatic_pressure": {"volume_change_%": [-1.5, 0.0, 1.5], "pressure_GPa": [2.44, 0.0, -2.84], "lowest_form": {"change_in_formation_energy_meV": [99, 0, -82], "mean_distance_from_Ni_to_its_3_nearest_O_Å": [1.928, 1.932, 1.936]}, "saddle": {"change_in_formation_energy_meV": [216, 0, -217], "mean_distance_from_Ni_to_its_3_nearest_O_Å": [1.908, 1.898, 1.894]}, "barrier_eV": [1.814, 1.697, 1.562]}, "biaxial_strain_on_(0 0 1)": {"strain_%": [-2.0, -1.0, 0.0, 1.0, 2.0], "stress_GPa": [-7.99, -4.03, 0.0, 3.92, 7.67], "volume_change_per_unit_strain": 0.99, "lowest_form": {"change_in_formation_energy_meV": [264, 116, 0, -104, -200], "mean_distance_from_Ni_to_its_3_nearest_O_Å": [1.922, 1.926, 1.932, 1.937, 1.944]}, "saddle": {"change_in_formation_energy_meV": [421, 205, 0, -203, -405], "mean_distance_from_Ni_to_its_3_nearest_O_Å": [1.878, 1.888, 1.898, 1.906, 1.916]}, "barrier_eV": [1.853, 1.785, 1.697, 1.598, 1.492]}, "uniaxial_stress_along_[1 0 0]": {"strain_%": [-1.0, 0.0, 1.0], "stress_GPa": [-2.08, 0.0, 2.22], "volume_change_per_unit_strain": 0.52, "lowest_form": {"change_in_formation_energy_meV": [18, 0, -13], "mean_distance_from_Ni_to_its_3_nearest_O_Å": [1.929, 1.932, 1.934]}, "saddle": {"change_in_formation_energy_meV": [79, 0, -82], "mean_distance_from_Ni_to_its_3_nearest_O_Å": [1.902, 1.898, 1.894]}, "barrier_eV": [1.758, 1.697, 1.627]}}, "run_times": ["r²SCAN relaxation and search for lower states of the perfect supercell, in the DFT code (144 atoms): 147 s on 8 vCPUs (AMD EPYC).", "r²SCAN relaxation and search for lower states, in the DFT code (145 atoms): 438 s on 8 vCPUs (AMD EPYC).", "r²SCAN relaxations and searches for lower states under strain of the perfect supercell, in the DFT code, 3 runs (144 atoms): 333 to 593 s each on 8 vCPUs (AMD EPYC).", "r²SCAN relaxations and searches for lower states under strain, in the DFT code (145 atoms): 3,281 s on 8 vCPUs (AMD EPYC).", "r²SCAN saddle search and search for lower states, in the DFT code (145 atoms): 2,018 s on 8 vCPUs (Intel Xeon).", "r²SCAN saddle searches and searches for lower states under strain, in the DFT code (145 atoms): 4,276 s on 8 vCPUs (AMD EPYC 9755).", "HSE06 relaxation and search for lower states of the perfect supercell, in the DFT code (144 atoms): 37 s on one H200.", "HSE06 relaxation and search for lower states, in the DFT code (145 atoms): 59 s on one H100.", "HSE06 saddle search and search for lower states, in the DFT code (145 atoms): 51 s on one H100.", "PBEsol relaxation and search for lower states of the perfect supercell, in the DFT code (144 atoms): 89 s on 8 vCPUs (AMD EPYC).", "PBEsol relaxation and search for lower states, in the DFT code (145 atoms): 174 s on 8 vCPUs (AMD EPYC 9755).", "PBEsol saddle search and search for lower states, in the DFT code (145 atoms): 121 s on 8 vCPUs (AMD EPYC)."]}